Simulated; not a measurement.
{"series": "Core levels after a step on AlN(10-10), with one NH₂ on each top Al and one H on each top N: AlEt₃ monomer loses one Et after another, the first as it arrives from the gas", "what_changes": "the number of ligands already lost", "about": "These values are gathered from the members' own records, and the series may have further members that aren't given here. A pair of members is compared in the methods that have both. The methods disagree on it if two put it in opposite orders, each by more than any stated margin, and it's otherwise too close to tell if one is within that margin. Signs are counted likewise. A percentage is null where the mean size is within the margin. Agreement between methods doesn't show that they're right.", "quantities": [{"quantity": "Al 2p3/2 binding energy from the clean face's vacuum level, in eV", "methods_and_checks": ["Plane-wave PAW DFT in VASP 6.6.1, as the difference of total energies with and without a core hole, corrected on a surface for the hole's periodic images. Each functional takes the same structure, which r²SCAN+rVV10 in our DFT code relaxed, mostly from a learned potential's proposal. Each element's binding energies are tied to one measured line, so the functionals' agreement on their size shows little, and it's their changes between members that test them. The runs have a frozen core, and on our test molecules r²SCAN's 2p shifts of Al, Si, P and S were on average 6 to 7% larger than all-electron PySCF's, by up to 0.6 eV, and some metals' were off by as large a share or more. A small shift whose initial- and final-state parts nearly cancel can be off by a larger one. A member with unlike atoms of an element gives the sort that its note names. Unless the quantity names an element, that atom can be of another element from one member to the next, as the one that binds comes first. Outside metals each face has its own zero, its vacuum level, so a change of binding energy between faces includes that of their potentials, and spectra wouldn't show it as it stands. Members can differ in their site and coverage, and their own records have the known errors."], "members": [{"member": "0", "note": "2p3/2 of Al in C4H10Al, bonded to 2 C, and to 2 N of the surface; its sort is unchecked against measurements", "r²SCAN": 77.08, "HSE06": 77.02, "PBEsol": 76.92}, {"member": "1", "note": "2p3/2 of Al in C2H5Al, bonded to C, and to 3 N of the surface; its sort is unchecked against measurements", "r²SCAN": 77.47, "HSE06": 77.41, "PBEsol": 77.29}], "agreement": {"margin": 0.1, "all methods": {"on_each_member's_sign": {"agree": 2, "disagree": 0}, "on_each_pair's_order": {"agree": 1, "disagree": 0}}, "HSE06 against r²SCAN": {"on_each_member's_sign": {"agree": 2, "disagree": 0}, "on_each_pair's_order": {"agree": 1, "disagree": 0}, "mean_difference": -0.06, "mean_absolute_difference_as_percent_of_the_mean_size": 0.1, "mean_absolute_difference_in_changes_between_members_as_percent_of_their_mean_size": 0.0}, "PBEsol against r²SCAN": {"on_each_member's_sign": {"agree": 2, "disagree": 0}, "on_each_pair's_order": {"agree": 1, "disagree": 0}, "mean_difference": -0.17, "mean_absolute_difference_as_percent_of_the_mean_size": 0.2, "mean_absolute_difference_in_changes_between_members_as_percent_of_their_mean_size": 5.1}}}, {"quantity": "C 1s binding energy from the clean face's vacuum level, in eV", "methods_and_checks": ["Plane-wave PAW DFT in VASP 6.6.1, as the difference of total energies with and without a core hole, corrected on a surface for the hole's periodic images. Each functional takes the same structure, which r²SCAN+rVV10 in our DFT code relaxed, mostly from a learned potential's proposal. Each element's binding energies are tied to one measured line, so the functionals' agreement on their size shows little, and it's their changes between members that test them. The runs have a frozen core, and on our test molecules r²SCAN's 2p shifts of Al, Si, P and S were on average 6 to 7% larger than all-electron PySCF's, by up to 0.6 eV, and some metals' were off by as large a share or more. A small shift whose initial- and final-state parts nearly cancel can be off by a larger one. A member with unlike atoms of an element gives the sort that its note names. Unless the quantity names an element, that atom can be of another element from one member to the next, as the one that binds comes first. Outside metals each face has its own zero, its vacuum level, so a change of binding energy between faces includes that of their potentials, and spectra wouldn't show it as it stands. Members can differ in their site and coverage, and their own records have the known errors."], "members": [{"member": "0", "note": "1s of C in C4H10Al, bonded to 2 H, C and Al; its sort is unchecked against measurements", "r²SCAN": 287.74, "HSE06": 287.79, "PBEsol": 287.82}, {"member": "1", "note": "1s of C in C2H5Al, bonded to 2 H, C and Al; its sort is unchecked against measurements", "r²SCAN": 287.94, "HSE06": 287.99, "PBEsol": 288.01}], "agreement": {"margin": 0.1, "all methods": {"on_each_member's_sign": {"agree": 2, "disagree": 0}, "on_each_pair's_order": {"agree": 1, "disagree": 0}}, "HSE06 against r²SCAN": {"on_each_member's_sign": {"agree": 2, "disagree": 0}, "on_each_pair's_order": {"agree": 1, "disagree": 0}, "mean_difference": 0.05, "mean_absolute_difference_as_percent_of_the_mean_size": 0.0, "mean_absolute_difference_in_changes_between_members_as_percent_of_their_mean_size": 0.0}, "PBEsol against r²SCAN": {"on_each_member's_sign": {"agree": 2, "disagree": 0}, "on_each_pair's_order": {"agree": 1, "disagree": 0}, "mean_difference": 0.075, "mean_absolute_difference_as_percent_of_the_mean_size": 0.0, "mean_absolute_difference_in_changes_between_members_as_percent_of_their_mean_size": 5.0}}}, {"quantity": "shift from the substrate's own line, of a surface atom that the species has changed, in eV", "methods_and_checks": ["Plane-wave PAW DFT in VASP 6.6.1, as the difference of total energies with and without a core hole, corrected on a surface for the hole's periodic images. Each functional takes the same structure, which r²SCAN+rVV10 in our DFT code relaxed, mostly from a learned potential's proposal. Each element's binding energies are tied to one measured line, so the functionals' agreement on their size shows little, and it's their changes between members that test them. The runs have a frozen core, and on our test molecules r²SCAN's 2p shifts of Al, Si, P and S were on average 6 to 7% larger than all-electron PySCF's, by up to 0.6 eV, and some metals' were off by as large a share or more. A small shift whose initial- and final-state parts nearly cancel can be off by a larger one. A member with unlike atoms of an element gives the sort that its note names. Unless the quantity names an element, that atom can be of another element from one member to the next, as the one that binds comes first. Outside metals each face has its own zero, its vacuum level, so a change of binding energy between faces includes that of their potentials, and spectra wouldn't show it as it stands. Members can differ in their site and coverage, and their own records have the known errors."], "members": [{"member": "0", "note": "1s of surface N bonded to 2 H and Al, and to Al of the species; its sort is unchecked against measurements", "r²SCAN": 1.73, "HSE06": 1.69, "PBEsol": 1.57}, {"member": "1", "note": "1s of surface N bonded to 2 H and Al, and to Al of the species; its sort is unchecked against measurements", "r²SCAN": 2.02, "HSE06": 1.98, "PBEsol": 1.87}], "agreement": {"margin": 0.1, "all methods": {"on_each_member's_sign": {"agree": 2, "disagree": 0}, "on_each_pair's_order": {"agree": 1, "disagree": 0}}, "HSE06 against r²SCAN": {"on_each_member's_sign": {"agree": 2, "disagree": 0}, "on_each_pair's_order": {"agree": 1, "disagree": 0}, "mean_difference": -0.04, "mean_absolute_difference_as_percent_of_the_mean_size": 2.1, "mean_absolute_difference_in_changes_between_members_as_percent_of_their_mean_size": 0.0}, "PBEsol against r²SCAN": {"on_each_member's_sign": {"agree": 2, "disagree": 0}, "on_each_pair's_order": {"agree": 1, "disagree": 0}, "mean_difference": -0.155, "mean_absolute_difference_as_percent_of_the_mean_size": 8.3, "mean_absolute_difference_in_changes_between_members_as_percent_of_their_mean_size": 3.4}}}]}